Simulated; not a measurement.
{"material": "monolayer PbI₂ on Tl(10-10)", "family": "contacts to monolayer semiconductors", "design": {"channel": "PbI2", "contact": "Tl", "face": "(10-10)"}, "system": "monolayer PbI₂ on Tl(10-10)", "channel": "PbI₂", "contact": "Tl", "contact_structure": "hcp", "contact_face": "(10-10)", "method": "One unstrained sheet on a slab of the contact, relaxed in r²SCAN+rVV10 by our DFT code, with 0.1 eV of Gaussian smearing, from a structure that the learned potential PET-MAD had chosen and relaxed. The Fermi level and the electrostatic potential are from r²SCAN+rVV10 single points in our DFT code. The work of separation is from r²SCAN+rVV10 single points on the whole and its two parts, in our DFT code. The free sheet's HSE06 band edges, from our DFT code, with spin–orbit shifts from HSE06 runs with and without the coupling in our DFT code, are placed by the electrostatic potential at the sheet's innermost atoms. The values are the cells' weighted mean. The check against measurements used spin–orbit shifts from r²SCAN+rVV10 in VASP, and wasn't repeated with the shifts that are used here.", "check_against_measurements": {"summary": "Against published spectra of 18 monolayers on clean conductors (such as those of Bruix et al.), hole barriers were 0.20 eV off (root mean square, and 0.64 at worst), and the change from one channel to another 0.13 eV off, while three monolayer transistors' electron barriers (Xing et al. and Liu et al.) were 0.16 to 0.63 eV under the calculated ones. The change from one contact to another is much less sure: in those spectra it was 0.23 eV off, no better than predicting no change (0.20), and in devices, mostly of thicker flakes that were calculated as one sheet, it was 0.34 eV off against 0.42, a gain that rests on one laboratory's series, with only 5 of 14 large calculated changes measured at half their size or more. One more measured contact gave no result, as its relaxation didn't settle. A later comparison, with one spectrum each of MoSSe, WSSe, PtTe₂, phosphorene, arsenene and PbI₂ (such as that of Sakano et al.), was worse: their hole barriers were 0.38 eV off (0.73 for phosphorene), and a change of channel 0.41 eV, against 0.73 for predicting none. Beyond those, only the dichalcogenides of Mo and W, PtSe₂, InSe and GaSe were compared. The other properties, the metallic compounds and most of the other contacts weren't.", "properties": {"electron barrier": {"bar": "missed, with an error of 0.23 eV in a change of contact in spectra, against 0.20 for predicting no change, though it met the bar in devices and, over all the spectra, for a change of channel", "least_change_taken_as_resolved": "0.45 eV"}, "hole barrier": {"bar": "missed, with an error of 0.23 eV in a change of contact in spectra, against 0.20 for predicting no change, though it met the bar in devices and, over all the spectra, for a change of channel", "least_change_taken_as_resolved": "0.45 eV"}}, "failed": {"a barrier's change between two contacts, against spectra": "an error in a change of 0.23 eV, against a bar of 0.40 and 0.20 for predicting no change, though it beat that against devices"}}, "limits": "This is an ideal, clean and static contact to an undoped sheet, unlike a metal that is evaporated straight onto one. The free sheet's edges are moved rigidly, which leaves out the contact's screening of the gap and the mixing of their states. Barriers read from transistors can be far lower. Only pure Fe, Co and Ni have spin, and no charge density wave is looked for, though a contact's free top layer can relax into one. The sheet can shift one thin slab's work function by up to about 0.3 eV.", "caution": "Some of these results are doubtful; see the notes after them.", "definitions": "The electron barrier is the sheet's conduction edge less the Fermi level, and the hole barrier the Fermi level less its valence edge. The spacing is between the two facing planes of atoms. The work of separation parts the two without letting either relax.", "free_sheet": {"structure": "1T", "lattice_A": [4.556, 4.556], "ionisation_energy_eV": 6.732, "electron_affinity_eV": 4.278}, "values": {"electron_barrier_eV": -0.509, "hole_barrier_eV": 2.963, "work_function_of_slab_underside_eV": 3.658, "vacuum_level_change_on_adding_sheet_eV": 0.079, "rigid_work_of_separation_J_per_m2": 0.261, "spacing_between_outer_planes_A": 3.225}, "cells": [{"contact_thickness": "6 planes", "contact_strains": [0.0314, -0.0072], "area_A2": 215.69, "weight": 0.5, "values": {"electron_barrier_eV": -0.514, "hole_barrier_eV": 2.968, "work_function_of_slab_underside_eV": 3.676, "vacuum_level_change_on_adding_sheet_eV": 0.064, "rigid_work_of_separation_J_per_m2": 0.263, "spacing_between_outer_planes_A": 3.262}, "largest_force_eV_per_A": 0.014, "structure_from_learned_potential": {"cell_A": [[9.111, 0.0, 0.0], [-4.556, 23.672, 0.0], [0.0, 0.0, 27.254]], "symbols": ["I", "Pb", "I", "I", "Pb", "I", "I", "Pb", "I", "I", "Pb", "I", "I", "Pb", "I", "I", "Pb", "I", "I", "Pb", "I", "I", "Pb", "I", "I", "Pb", "I", "I", "Pb", "I", "I", "Pb", "I", "I", "Pb", "I", "Tl", "Tl", "Tl", "Tl", "Tl", "Tl", "Tl", "Tl", "Tl", "Tl", "Tl", "Tl", "Tl", "Tl", "Tl", "Tl", "Tl", "Tl", "Tl", "Tl", "Tl", "Tl", "Tl", "Tl", "Tl", "Tl", "Tl", "Tl", "Tl", "Tl", "Tl", "Tl", "Tl", "Tl", "Tl", "Tl", "Tl", "Tl", "Tl", "Tl", "Tl", "Tl", "Tl", "Tl", "Tl", "Tl", "Tl", "Tl", "Tl", "Tl", "Tl", "Tl", "Tl", "Tl", "Tl", "Tl", "Tl", "Tl", "Tl", "Tl", "Tl", "Tl", "Tl", "Tl", "Tl", "Tl"], "positions_A": [[0.149, 0.321, 20.225], [0.164, 2.979, 18.376], [2.422, 1.643, 16.474], [4.755, 0.372, 20.177], [4.739, 3.006, 18.295], [7.034, 1.699, 16.377], [2.483, 4.284, 20.226], [2.498, 6.943, 18.37], [4.738, 5.662, 16.388], [0.201, 8.237, 20.234], [0.223, 10.886, 18.375], [2.504, 9.59, 16.472], [-2.048, 12.212, 20.254], [-2.047, 14.817, 18.344], [0.262, 13.504, 16.454], [6.988, 4.327, 20.215], [7.04, 6.945, 18.313], [9.358, 5.587, 16.463], [4.794, 8.264, 20.231], [4.802, 10.896, 18.346], [7.086, 9.577, 16.409], [2.528, 12.209, 20.232], [2.532, 14.838, 18.338], [4.797, 13.501, 16.412], [0.244, 16.146, 20.213], [0.207, 18.762, 18.317], [2.5, 17.45, 16.391], [-2.064, 20.043, 20.225], [-2.114, 22.692, 18.357], [0.139, 21.395, 16.403], [4.799, 16.147, 20.228], [4.765, 18.76, 18.322], [7.046, 17.421, 16.401], [2.481, 20.098, 20.176], [2.455, 22.724, 18.273], [4.757, 21.38, 16.396], [0.105, -0.043, 13.245], [3.021, 2.1, 13.035], [-0.456, 6.464, 13.073], [5.887, 4.205, 13.147], [2.446, 8.532, 13.073], [-0.921, 12.89, 13.131], [5.301, 10.761, 13.203], [2.045, 15.011, 13.254], [-1.17, 19.33, 13.226], [4.979, 17.188, 13.23], [1.796, 21.429, 13.144], [6.092, 0.958, 12.802], [-0.11, 3.193, 12.863], [5.554, 7.501, 12.879], [2.706, 5.316, 12.9], [-0.653, 9.689, 12.837], [5.131, 14.002, 12.771], [2.202, 11.795, 12.84], [-1.018, 16.104, 12.792], [4.873, 20.375, 12.778], [1.878, 18.234, 12.768], [-1.366, 22.545, 12.843], [3.106, 22.596, 10.22], [1.45, 1.076, 10.22], [7.248, 5.38, 10.22], [4.349, 3.228, 10.22], [1.035, 7.532, 10.22], [6.834, 11.836, 10.22], [3.934, 9.684, 10.22], [0.621, 13.988, 10.22], [-2.692, 18.292, 10.22], [3.52, 16.14, 10.22], [0.207, 20.444, 10.22], [4.556, 0.0, 9.936], [7.455, 2.152, 9.936], [4.142, 6.456, 9.936], [1.242, 4.304, 9.936], [7.041, 8.608, 9.936], [3.727, 12.912, 9.936], [0.828, 10.76, 9.936], [-2.485, 15.064, 9.936], [3.313, 19.368, 9.936], [0.414, 17.216, 9.936], [-2.899, 21.52, 9.936], [1.657, 21.52, 7.346], [4.556, 23.672, 7.346], [5.798, 4.304, 7.346], [2.899, 2.152, 7.346], [-0.414, 6.456, 7.346], [5.384, 10.76, 7.346], [2.485, 8.608, 7.346], [-0.828, 12.912, 7.346], [4.97, 17.216, 7.346], [2.071, 15.064, 7.346], [-1.242, 19.368, 7.346], [-1.45, 22.596, 7.0], [6.005, 1.076, 7.0], [2.692, 5.38, 7.0], [-0.207, 3.228, 7.0], [5.591, 7.532, 7.0], [2.278, 11.836, 7.0], [-0.621, 9.684, 7.0], [5.177, 13.988, 7.0], [1.864, 18.292, 7.0], [-1.035, 16.14, 7.0], [4.763, 20.444, 7.0]]}, "structure_after_dft": {"cell_A": [[9.111, 0.0, 0.0], [-4.556, 23.672, 0.0], [0.0, 0.0, 27.254]], "symbols": ["I", "Pb", "I", "I", "Pb", "I", "I", "Pb", "I", "I", "Pb", "I", "I", "Pb", "I", "I", "Pb", "I", "I", "Pb", "I", "I", "Pb", "I", "I", "Pb", "I", "I", "Pb", "I", "I", "Pb", "I", "I", "Pb", "I", "Tl", "Tl", "Tl", "Tl", "Tl", "Tl", "Tl", "Tl", "Tl", "Tl", "Tl", "Tl", "Tl", "Tl", "Tl", "Tl", "Tl", "Tl", "Tl", "Tl", "Tl", "Tl", "Tl", "Tl", "Tl", "Tl", "Tl", "Tl", "Tl", "Tl", "Tl", "Tl", "Tl", "Tl", "Tl", "Tl", "Tl", "Tl", "Tl", "Tl", "Tl", "Tl", "Tl", "Tl", "Tl", "Tl", "Tl", "Tl", "Tl", "Tl", "Tl", "Tl", "Tl", "Tl", "Tl", "Tl", "Tl", "Tl", "Tl", "Tl", "Tl", "Tl", "Tl", "Tl", "Tl", "Tl"], "positions_A": [[0.138, 0.317, 20.299], [0.159, 2.964, 18.441], [2.415, 1.628, 16.543], [4.761, 0.359, 20.238], [4.751, 2.99, 18.356], [7.031, 1.699, 16.423], [2.48, 4.274, 20.284], [2.494, 6.93, 18.445], [4.73, 5.661, 16.474], [0.188, 8.239, 20.311], [0.226, 10.883, 18.446], [2.499, 9.582, 16.543], [-2.057, 12.211, 20.307], [-2.054, 14.828, 18.394], [0.255, 13.504, 16.518], [6.982, 4.318, 20.279], [7.039, 6.953, 18.387], [9.344, 5.584, 16.538], [4.787, 8.282, 20.281], [4.813, 10.909, 18.376], [7.108, 9.571, 16.466], [2.547, 12.22, 20.27], [2.543, 14.839, 18.371], [4.811, 13.519, 16.434], [0.254, 16.134, 20.255], [0.217, 18.756, 18.371], [2.495, 17.465, 16.436], [-2.066, 20.031, 20.285], [-2.115, 22.674, 18.434], [0.135, 21.399, 16.475], [4.796, 16.158, 20.279], [4.764, 18.771, 18.36], [7.054, 17.433, 16.46], [2.491, 20.105, 20.234], [2.465, 22.722, 18.325], [4.76, 21.387, 16.437], [0.041, 0.006, 13.319], [2.958, 2.145, 13.11], [-0.427, 6.47, 13.147], [5.845, 4.276, 13.237], [2.472, 8.594, 13.133], [-0.898, 12.913, 13.163], [5.333, 10.768, 13.279], [2.051, 15.058, 13.298], [-1.222, 19.369, 13.274], [4.951, 17.215, 13.241], [1.727, 21.502, 13.187], [6.038, 1.045, 12.642], [-0.159, 3.229, 12.673], [5.583, 7.532, 12.678], [2.707, 5.372, 12.68], [-0.64, 9.7, 12.662], [5.137, 14.001, 12.618], [2.231, 11.838, 12.665], [-1.046, 16.136, 12.646], [4.8, 20.434, 12.626], [1.846, 18.281, 12.627], [-1.422, 22.587, 12.659], [3.106, 22.596, 10.345], [1.45, 1.076, 10.345], [7.248, 5.38, 10.345], [4.349, 3.228, 10.345], [1.035, 7.532, 10.345], [6.834, 11.836, 10.345], [3.934, 9.684, 10.345], [0.621, 13.988, 10.345], [-2.692, 18.292, 10.345], [3.52, 16.14, 10.345], [0.207, 20.444, 10.345], [4.556, 0.0, 9.745], [7.455, 2.152, 9.745], [4.142, 6.456, 9.745], [1.242, 4.304, 9.745], [7.041, 8.608, 9.745], [3.727, 12.912, 9.745], [0.828, 10.76, 9.745], [-2.485, 15.064, 9.745], [3.313, 19.368, 9.745], [0.414, 17.216, 9.745], [-2.899, 21.52, 9.745], [1.657, 21.52, 7.459], [4.556, 23.672, 7.459], [5.798, 4.304, 7.459], [2.899, 2.152, 7.459], [-0.414, 6.456, 7.459], [5.384, 10.76, 7.459], [2.485, 8.608, 7.459], [-0.828, 12.912, 7.459], [4.97, 17.216, 7.459], [2.071, 15.064, 7.459], [-1.242, 19.368, 7.459], [-1.45, 22.596, 6.88], [6.005, 1.076, 6.88], [2.692, 5.38, 6.88], [-0.207, 3.228, 6.88], [5.591, 7.532, 6.88], [2.278, 11.836, 6.88], [-0.621, 9.684, 6.88], [5.177, 13.988, 6.88], [1.864, 18.292, 6.88], [-1.035, 16.14, 6.88], [4.763, 20.444, 6.88]]}}, {"contact_thickness": "8 planes", "contact_strains": [0.0314, -0.0072], "area_A2": 215.69, "weight": 0.5, "values": {"electron_barrier_eV": -0.504, "hole_barrier_eV": 2.958, "work_function_of_slab_underside_eV": 3.639, "vacuum_level_change_on_adding_sheet_eV": 0.093, "rigid_work_of_separation_J_per_m2": 0.259, "spacing_between_outer_planes_A": 3.189}, "largest_force_eV_per_A": 0.011, "structure_from_learned_potential": {"cell_A": [[9.111, 0.0, 0.0], [-4.556, 23.672, 0.0], [0.0, 0.0, 30.317]], "symbols": ["I", "Pb", "I", "I", "Pb", "I", "I", "Pb", "I", "I", "Pb", "I", "I", "Pb", "I", "I", "Pb", "I", "I", "Pb", "I", "I", "Pb", "I", "I", "Pb", "I", "I", "Pb", "I", "I", "Pb", "I", "I", "Pb", "I", "Tl", "Tl", "Tl", "Tl", "Tl", "Tl", "Tl", "Tl", "Tl", "Tl", "Tl", "Tl", "Tl", "Tl", "Tl", "Tl", "Tl", "Tl", "Tl", "Tl", "Tl", "Tl", "Tl", "Tl", "Tl", "Tl", "Tl", "Tl", "Tl", "Tl", "Tl", "Tl", "Tl", "Tl", "Tl", "Tl", "Tl", "Tl", "Tl", "Tl", "Tl", "Tl", "Tl", "Tl", "Tl", "Tl", "Tl", "Tl", "Tl", "Tl", "Tl", "Tl", "Tl", "Tl", "Tl", "Tl", "Tl", "Tl", "Tl", "Tl", "Tl", "Tl", "Tl", "Tl", "Tl", "Tl", "Tl", "Tl", "Tl", "Tl", "Tl", "Tl", "Tl", "Tl", "Tl", "Tl", "Tl", "Tl", "Tl", "Tl", "Tl", "Tl", "Tl", "Tl", "Tl", "Tl", "Tl", "Tl"], "positions_A": [[0.129, 0.315, 23.282], [0.143, 2.967, 21.425], [2.405, 1.634, 19.525], [4.738, 0.362, 23.222], [4.725, 3.0, 21.342], [7.015, 1.688, 19.412], [2.463, 4.273, 23.271], [2.484, 6.936, 21.42], [4.721, 5.66, 19.434], [0.188, 8.223, 23.293], [0.213, 10.876, 21.436], [2.494, 9.587, 19.526], [-2.057, 12.2, 23.317], [-2.059, 14.806, 21.401], [0.255, 13.492, 19.514], [6.973, 4.32, 23.267], [7.03, 6.938, 21.364], [9.346, 5.575, 19.51], [4.782, 8.261, 23.278], [4.798, 10.893, 21.392], [7.084, 9.57, 19.452], [2.524, 12.206, 23.279], [2.528, 14.834, 21.386], [4.79, 13.502, 19.446], [0.236, 16.134, 23.264], [0.196, 18.754, 21.371], [2.482, 17.451, 19.432], [-2.08, 20.036, 23.277], [-2.135, 22.682, 21.411], [0.117, 21.391, 19.455], [4.791, 16.144, 23.287], [4.754, 18.752, 21.369], [7.045, 17.404, 19.453], [2.474, 20.093, 23.229], [2.442, 22.716, 21.319], [4.744, 21.365, 19.434], [0.125, -0.03, 16.348], [3.037, 2.108, 16.122], [-0.452, 6.48, 16.159], [5.895, 4.215, 16.244], [2.432, 8.548, 16.154], [-0.947, 12.907, 16.224], [5.274, 10.777, 16.304], [2.03, 15.021, 16.352], [-1.164, 19.337, 16.317], [4.969, 17.193, 16.319], [1.816, 21.438, 16.246], [6.112, 0.967, 15.832], [-0.1, 3.207, 15.902], [5.545, 7.511, 15.919], [2.71, 5.328, 15.951], [-0.681, 9.703, 15.872], [5.11, 14.01, 15.792], [2.171, 11.808, 15.874], [-1.03, 16.118, 15.823], [4.887, 20.386, 15.805], [1.877, 18.242, 15.793], [-1.345, 22.551, 15.881], [3.106, 22.596, 13.31], [1.45, 1.076, 13.31], [7.248, 5.38, 13.31], [4.349, 3.228, 13.31], [1.035, 7.532, 13.31], [6.834, 11.836, 13.31], [3.934, 9.684, 13.31], [0.621, 13.988, 13.31], [-2.692, 18.292, 13.31], [3.52, 16.14, 13.31], [0.207, 20.444, 13.31], [4.556, 0.0, 12.91], [7.455, 2.152, 12.91], [4.142, 6.456, 12.91], [1.242, 4.304, 12.91], [7.041, 8.608, 12.91], [3.727, 12.912, 12.91], [0.828, 10.76, 12.91], [-2.485, 15.064, 12.91], [3.313, 19.368, 12.91], [0.414, 17.216, 12.91], [-2.899, 21.52, 12.91], [1.657, 21.52, 10.434], [4.556, 23.672, 10.434], [5.798, 4.304, 10.434], [2.899, 2.152, 10.434], [-0.414, 6.456, 10.434], [5.384, 10.76, 10.434], [2.485, 8.608, 10.434], [-0.828, 12.912, 10.434], [4.97, 17.216, 10.434], [2.071, 15.064, 10.434], [-1.242, 19.368, 10.434], [-1.45, 22.596, 9.989], [6.005, 1.076, 9.989], [2.692, 5.38, 9.989], [-0.207, 3.228, 9.989], [5.591, 7.532, 9.989], [2.278, 11.836, 9.989], [-0.621, 9.684, 9.989], [5.177, 13.988, 9.989], [1.864, 18.292, 9.989], [-1.035, 16.14, 9.989], [4.763, 20.444, 9.989], [0.207, 20.444, 7.508], [3.106, 22.596, 7.508], [4.349, 3.228, 7.508], [1.45, 1.076, 7.508], [7.248, 5.38, 7.508], [3.934, 9.684, 7.508], [1.035, 7.532, 7.508], [6.834, 11.836, 7.508], [3.52, 16.14, 7.508], [0.621, 13.988, 7.508], [-2.692, 18.292, 7.508], [-2.899, 21.52, 7.0], [0.0, 23.672, 7.0], [1.242, 4.304, 7.0], [7.455, 2.152, 7.0], [4.142, 6.456, 7.0], [0.828, 10.76, 7.0], [7.041, 8.608, 7.0], [3.727, 12.912, 7.0], [0.414, 17.216, 7.0], [-2.485, 15.064, 7.0], [3.313, 19.368, 7.0]]}, "structure_after_dft": {"cell_A": [[9.111, 0.0, 0.0], [-4.556, 23.672, 0.0], [0.0, 0.0, 30.317]], "symbols": ["I", "Pb", "I", "I", "Pb", "I", "I", "Pb", "I", "I", "Pb", "I", "I", "Pb", "I", "I", "Pb", "I", "I", "Pb", "I", "I", "Pb", "I", "I", "Pb", "I", "I", "Pb", "I", "I", "Pb", "I", "I", "Pb", "I", "Tl", "Tl", "Tl", "Tl", "Tl", "Tl", "Tl", "Tl", "Tl", "Tl", "Tl", "Tl", "Tl", "Tl", "Tl", "Tl", "Tl", "Tl", "Tl", "Tl", "Tl", "Tl", "Tl", "Tl", "Tl", "Tl", "Tl", "Tl", "Tl", "Tl", "Tl", "Tl", "Tl", "Tl", "Tl", "Tl", "Tl", "Tl", "Tl", "Tl", "Tl", "Tl", "Tl", "Tl", "Tl", "Tl", "Tl", "Tl", "Tl", "Tl", "Tl", "Tl", "Tl", "Tl", "Tl", "Tl", "Tl", "Tl", "Tl", "Tl", "Tl", "Tl", "Tl", "Tl", "Tl", "Tl", "Tl", "Tl", "Tl", "Tl", "Tl", "Tl", "Tl", "Tl", "Tl", "Tl", "Tl", "Tl", "Tl", "Tl", "Tl", "Tl", "Tl", "Tl", "Tl", "Tl", "Tl", "Tl"], "positions_A": [[0.079, 0.292, 23.408], [0.124, 2.946, 21.567], [2.358, 1.595, 19.672], [4.758, 0.361, 23.302], [4.723, 2.987, 21.42], [7.009, 1.704, 19.485], [2.464, 4.25, 23.377], [2.479, 6.923, 21.566], [4.69, 5.685, 19.557], [0.154, 8.214, 23.422], [0.222, 10.874, 21.587], [2.477, 9.585, 19.673], [-2.079, 12.205, 23.42], [-2.054, 14.816, 21.504], [0.263, 13.481, 19.648], [6.928, 4.318, 23.363], [7.027, 6.947, 21.468], [9.351, 5.549, 19.656], [4.792, 8.295, 23.358], [4.824, 10.913, 21.447], [7.139, 9.564, 19.549], [2.574, 12.228, 23.35], [2.553, 14.843, 21.45], [4.82, 13.528, 19.497], [0.263, 16.122, 23.343], [0.202, 18.748, 21.473], [2.467, 17.482, 19.512], [-2.091, 19.998, 23.391], [-2.151, 22.655, 21.566], [0.074, 21.401, 19.586], [4.797, 16.159, 23.369], [4.758, 18.761, 21.437], [7.066, 17.402, 19.558], [2.494, 20.109, 23.3], [2.447, 22.716, 21.38], [4.76, 21.366, 19.508], [0.068, 0.011, 16.457], [2.985, 2.151, 16.293], [-0.445, 6.494, 16.322], [5.87, 4.263, 16.392], [2.456, 8.584, 16.307], [-0.938, 12.92, 16.352], [5.295, 10.773, 16.435], [2.027, 15.051, 16.451], [-1.217, 19.373, 16.433], [4.939, 17.214, 16.426], [1.758, 21.489, 16.381], [6.062, 1.039, 15.629], [-0.143, 3.238, 15.646], [5.568, 7.528, 15.651], [2.709, 5.373, 15.662], [-0.668, 9.711, 15.645], [5.111, 13.998, 15.611], [2.2, 11.833, 15.646], [-1.064, 16.142, 15.63], [4.812, 20.436, 15.616], [1.848, 18.272, 15.614], [-1.396, 22.586, 15.641], [3.106, 22.596, 13.474], [1.45, 1.076, 13.474], [7.248, 5.38, 13.474], [4.349, 3.228, 13.474], [1.035, 7.532, 13.474], [6.834, 11.836, 13.474], [3.934, 9.684, 13.474], [0.621, 13.988, 13.474], [-2.692, 18.292, 13.474], [3.52, 16.14, 13.474], [0.207, 20.444, 13.474], [4.556, 0.0, 12.671], [7.455, 2.152, 12.671], [4.142, 6.456, 12.671], [1.242, 4.304, 12.671], [7.041, 8.608, 12.671], [3.727, 12.912, 12.671], [0.828, 10.76, 12.671], [-2.485, 15.064, 12.671], [3.313, 19.368, 12.671], [0.414, 17.216, 12.671], [-2.899, 21.52, 12.671], [1.657, 21.52, 10.571], [4.556, 23.672, 10.571], [5.798, 4.304, 10.571], [2.899, 2.152, 10.571], [-0.414, 6.456, 10.571], [5.384, 10.76, 10.571], [2.485, 8.608, 10.571], [-0.828, 12.912, 10.571], [4.97, 17.216, 10.571], [2.071, 15.064, 10.571], [-1.242, 19.368, 10.571], [-1.45, 22.596, 9.744], [6.005, 1.076, 9.744], [2.692, 5.38, 9.744], [-0.207, 3.228, 9.744], [5.591, 7.532, 9.744], [2.278, 11.836, 9.744], [-0.621, 9.684, 9.744], [5.177, 13.988, 9.744], [1.864, 18.292, 9.744], [-1.035, 16.14, 9.744], [4.763, 20.444, 9.744], [0.207, 20.444, 7.64], [3.106, 22.596, 7.64], [4.349, 3.228, 7.64], [1.45, 1.076, 7.64], [7.248, 5.38, 7.64], [3.934, 9.684, 7.64], [1.035, 7.532, 7.64], [6.834, 11.836, 7.64], [3.52, 16.14, 7.64], [0.621, 13.988, 7.64], [-2.692, 18.292, 7.64], [-2.899, 21.52, 6.806], [0.0, 23.672, 6.806], [1.242, 4.304, 6.806], [7.455, 2.152, 6.806], [4.142, 6.456, 6.806], [0.828, 10.76, 6.806], [7.041, 8.608, 6.806], [3.727, 12.912, 6.806], [0.414, 17.216, 6.806], [-2.485, 15.064, 6.806], [3.313, 19.368, 6.806]]}}], "notes_on_the_results": {"notes": ["a negative electron barrier means that there is none, and its size is overstated, by up to 0.62 eV, since in the slab's own method, which has no spin–orbit coupling, that band begins to fill so much later"]}, "run_times": ["starting structure from the learned potential PET-MAD, 2 runs (102 to 124 atoms): 46 to 72 s each on 16 vCPUs (AMD EPYC).", "r²SCAN+rVV10 relaxation in our DFT code, 2 runs (102 to 124 atoms): 506 to 1,227 s each on 60 vCPUs (AMD EPYC).", "r²SCAN+rVV10 single point in our DFT code, 2 runs (102 to 124 atoms): 169 to 541 s each on 60 vCPUs (AMD EPYC, Intel Xeon).", "r²SCAN+rVV10 single points on the whole and its two parts in our DFT code, 2 runs (102 to 124 atoms): 292 to 449 s each on 60 vCPUs (AMD EPYC, Intel Xeon).", "HSE06 run on the free sheet of PbI₂ for its spin–orbit shifts, without the coupling, started from r²SCAN, in our DFT code (3 atoms): 760 s on 16 vCPUs (Intel Xeon).", "HSE06 run on the free sheet of PbI₂ for its spin–orbit shifts, with the coupling, started from r²SCAN, in our DFT code (3 atoms): 3,174 s on 16 vCPUs (Intel Xeon)."]}